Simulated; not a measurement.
{"material": "Au on AlGaAs₂(110)", "family": "semiconductors under one contact", "design": {"semiconductor": "AlGaAs2", "face": "(110)", "contact": "Au"}, "name": "Au on AlGaAs₂(110)", "semiconductor": "AlGaAs2", "semiconductor_face": "(110)", "contact": "Au", "contact_structure": "fcc", "contact_space_group": "Fm-3m", "spin": "none, so any magnetic order is left out", "terminating_element": null, "segregated_element": null, "method": "Periodic cells of alternating semiconductor and contact, each with two interfaces and its own orientation of the contact, which takes the strain. The learned potential PET-MAD chose each cell's endings and arrangement. Our DFT code then relaxed all but the semiconductor's middle in r²SCAN (PAW, 480 eV). A barrier joins r²SCAN's Fermi level to the bulk's HSE06 band edges through the electrostatic potential in that middle, with spin–orbit coupling in the valence edge. It and the interface energy are means of the cell's two interfaces. The interface energy is against the bulk semiconductor and the strained contact, whose strain energy is the learned potential's, at the chemical potentials given, which are in the middle of any range that is left free, and against the pure element for any added atoms. That with no reservoir has each cell at the potentials that favour it least, of those that the two crystals allow with the difference between the two mixed elements held as given. A relaxation has settled once its forces are under 0.12 eV/Å and the next step promises under 0.03 eV, or once they are under 0.35 eV/Å and two steps have gained under 0.03 eV.", "check_against_measurements": {"summary": "The calculated electron barriers were compared with 84 published values, for cleanly laid metals and a few silicides on 16 semiconductors, and their difference between two semiconductors under one contact was 0.42 eV off (root mean square), or 0.38 eV without two partly finished cases. Diamond, SiC, GaN and ZnO were then set aside, as their barriers had been 0.6 to 1.2 eV off in separate checks of changing the contact, and on the other eleven it was 0.30 eV off, against 0.58 eV for predicting none, with barriers that were 0.16 eV too low on average, and nearly 0.4 eV on ZnS, ZnTe and CdTe. The difference between two contacts on one III–V crystal was worse than predicting none, and so was that between two nitrides or other such compounds on Si or Ge. On Ge, counting a later comparison, six of the seven contacts that were calculated under 0.35 eV measure 0.49 to 0.60. The ordered alloys, InAs, GaSb, AlSb, AlP, BP, BAs, BeTe, CdSe, the polar faces of CdS, compound contacts on any of these but Si and Ge, hole barriers, interface energies and the effect of changing the face are unchecked.", "properties": {"electron barrier": {"bar": "missed, with an error in a change of 0.42 eV, against a bar of 0.40 and 1.50 for predicting no change, once two partly finished cases are counted", "least_change_taken_as_resolved": "0.45 eV"}}, "failed": {"a barrier's change between two contacts on one III–V crystal": "an error in a change of 0.22 eV, against a bar of 0.40 and 0.17 for predicting no change", "a barrier's change between two nitrides or other such compounds on Si or Ge": "an error in a change of 0.36 eV, against a bar of 0.40 and 0.26 for predicting no change"}}, "notes": ["arsenic's chemical potential is against its layers as r²SCAN relaxed them, which lie much further apart than in grey arsenic", "every interface is clean and at 0 K; the search lets the outer 3 to 4 Å of each crystal mix, which for a reactive metal can take up most or all of the contact, as that may be only 11 Å thick", "the search is short and can miss the lowest arrangement, and the barriers have no image lowering or band bending", "the k-mesh is shifted to leave out the zone's centre, so states at a band's very edge aren't sampled; a negative barrier means that the Fermi level lies in the band, and its size is rough", "VASP supplied the band edges' small steps from the k-mesh to the true extrema, and the spin–orbit shift", "the two mixed elements' chemical potentials differ as the energies of formation of AlAs and GaAs do, or as nearly as the contact allows", "AlGaAs₂ is an ordered crystal, which stands for the alloy with equal parts", "a parent compound's calculated gap is 0.2 to 0.4 eV too narrow, so this crystal's is probably narrower than the real alloy's"], "caution": "Some of these results are doubtful; see the notes after them.", "electron_barrier_eV": 1.13, "hole_barrier_eV": 0.6, "hse06_band_gap_eV": 1.74, "interface_energy_J_per_m2": 0.6, "interface_energy_with_no_reservoir_J_per_m2": 0.77, "values_are": "means over the cells", "cells_without_a_result": 0, "barrier_standard_error_eV": 0.07, "barrier_standard_error_is": "from the 0.14 eV by which such a contact's cells usually scatter", "chemical_potentials_against_the_elements_eV": {"Al": -0.79, "Ga": -0.45, "As": -0.45, "Au": 0.0}, "cells": [{"contact_face": "(110)", "contact_strains_percent": [-2.6, -2.8], "area_angstrom2": 45.5, "formula": "Al15As24Au32Ga14", "electron_barrier_eV": 1.18, "hole_barrier_eV": 0.56, "interface_energy_J_per_m2": 0.42, "k_mesh": [4, 4, 1], "largest_force_eV_per_angstrom": 0.067, "relaxation_settled": true, "thickest_mixed_layer_angstrom": 2.1, "contact_atoms": 32, "contact_atoms_over_3.6_angstrom_from_the_semiconductors": 13, "structure_from_the_learned_potential": {"lattice_angstrom": [[4.015, 5.667, 0.0], [-4.015, 5.667, 0.0], [-0.02, 4.186, 39.01]], "species": ["Au", "Au", "Au", "Au", "Al", "Au", "Au", "Au", "Au", "Au", "Au", "Au", "Ga", "Ga", "Al", "Al", "As", "As", "As", "As", "Ga", "Ga", "Al", "Al", "As", "As", "Ga", "As", "Ga", "As", "Al", "Al", "As", "As", "Ga", "As", "Ga", "As", "Al", "Al", "As", "As", "Ga", "As", "Ga", "As", "Al", "Al", "As", "As", "Ga", "As", "Ga", "As", "As", "As", "Al", "Al", "Ga", "As", "Ga", "As", "Au", "Al", "Al", "Au", "Au", "Au", "Au", "Au", "Au", "Au", "Au", "Au", "Au", "Au", "Au", "Au", "Au", "Au", "Au", "Au", "Au", "Au", "Au"], "cartesian_positions_angstrom": [[-1.989, 4.592, -17.95], [1.994, 4.592, -17.947], [-2.005, 7.449, -17.85], [2.013, 7.448, -17.849], [0.009, 8.762, -16.66], [0.002, 0.332, -16.434], [0.003, 6.105, -16.348], [0.005, 3.137, -16.227], [-2.267, 4.223, -15.035], [2.283, 4.211, -15.038], [2.042, 7.21, -14.397], [-2.027, 7.201, -14.393], [0.012, 5.743, -13.821], [0.001, 11.44, -13.717], [2.011, 8.45, -12.236], [-2.002, 8.448, -12.234], [0.006, 4.202, -11.95], [0.005, 9.856, -11.884], [2.013, 7.095, -10.11], [-2.005, 7.095, -10.108], [0.004, 5.676, -9.985], [0.004, 11.344, -9.948], [2.01, 8.481, -8.061], [-2.008, 8.482, -8.061], [0.001, 4.23, -8.011], [0.002, 9.891, -7.992], [4.015, 5.667, -6.022], [-2.007, 7.089, -6.022], [0.0, 5.667, -6.022], [2.007, 7.089, -6.022], [2.007, 2.833, -4.015], [2.007, 8.5, -4.015], [0.0, 9.911, -4.015], [0.0, 4.245, -4.015], [4.015, 5.667, -2.007], [-2.007, 7.089, -2.007], [0.0, 5.667, -2.007], [2.007, 7.089, -2.007], [-2.007, 8.5, 0.0], [2.007, 8.5, 0.0], [0.0, 9.911, 0.0], [0.0, 4.245, 0.0], [4.015, 5.667, 2.007], [-2.007, 7.089, 2.007], [0.0, 5.667, 2.007], [2.007, 7.089, 2.007], [-2.007, 8.5, 4.015], [2.007, 8.5, 4.015], [0.0, 9.911, 4.015], [0.0, 4.245, 4.015], [4.015, 5.667, 6.022], [-2.007, 7.089, 6.022], [0.0, 5.667, 6.022], [2.007, 7.089, 6.022], [-0.003, 4.249, 8.049], [-0.003, 9.905, 8.053], [2.009, 8.526, 7.998], [-2.016, 8.524, 8.0], [-0.004, 5.667, 10.076], [2.007, 7.092, 9.97], [-0.004, 11.276, 10.108], [-2.014, 7.094, 9.976], [-0.02, 4.356, 12.258], [1.991, 8.24, 12.141], [-2.02, 8.249, 12.144], [2.652, 4.984, 12.329], [-2.699, 4.968, 12.33], [-0.013, 7.216, 13.355], [-0.013, 1.647, 13.457], [1.964, 8.842, 14.778], [2.025, 3.174, 14.78], [1.969, 5.948, 14.915], [-1.996, 5.947, 14.909], [-0.013, 10.202, 16.373], [-0.015, 1.712, 16.472], [-0.014, 4.516, 16.367], [-0.015, 7.384, 16.453], [1.989, 5.952, 17.974], [1.989, 8.799, 17.963], [-2.02, 5.952, 17.974], [-2.02, 8.799, 17.963], [-0.016, 7.365, 19.542], [-0.016, 10.202, 19.535], [-0.017, 1.698, 19.551], [-0.017, 4.556, 19.521]]}, "structure_relaxed_in_r2scan": {"lattice_angstrom": [[4.015, 5.667, 0.0], [-4.015, 5.667, 0.0], [-0.015, 4.111, 38.896]], "species": ["Au", "Au", "Au", "Au", "Al", "Au", "Au", "Au", "Au", "Au", "Au", "Au", "Ga", "Ga", "Al", "Al", "As", "As", "As", "As", "Ga", "Ga", "Al", "Al", "As", "As", "Ga", "As", "Ga", "As", "Al", "Al", "As", "As", "Ga", "As", "Ga", "As", "Al", "Al", "As", "As", "Ga", "As", "Ga", "As", "Al", "Al", "As", "As", "Ga", "As", "Ga", "As", "As", "As", "Al", "Al", "Ga", "As", "Ga", "As", "Au", "Al", "Al", "Au", "Au", "Au", "Au", "Au", "Au", "Au", "Au", "Au", "Au", "Au", "Au", "Au", "Au", "Au", "Au", "Au", "Au", "Au", "Au"], "cartesian_positions_angstrom": [[-1.951, 4.597, -17.921], [1.964, 4.597, -17.918], [-1.995, 7.456, -17.808], [2.009, 7.456, -17.808], [0.007, 8.672, -16.489], [0.006, 0.285, -16.483], [0.006, 6.063, -16.332], [0.007, 3.071, -16.159], [-2.243, 4.26, -15.063], [2.257, 4.257, -15.061], [2.016, 7.205, -14.39], [-2.002, 7.203, -14.388], [0.008, 5.747, -13.796], [0.007, 11.44, -13.75], [2.01, 8.449, -12.238], [-1.998, 8.448, -12.238], [0.006, 4.192, -11.951], [0.006, 9.863, -11.906], [2.013, 7.1, -10.103], [-2.003, 7.099, -10.102], [0.005, 5.674, -9.99], [0.004, 11.348, -9.959], [2.01, 8.486, -8.062], [-2.006, 8.486, -8.061], [0.002, 4.238, -8.012], [0.002, 9.9, -7.998], [4.015, 5.667, -6.022], [-2.007, 7.089, -6.022], [0.0, 5.667, -6.022], [2.007, 7.089, -6.022], [2.007, 2.833, -4.015], [2.007, 8.5, -4.015], [0.0, 9.911, -4.015], [0.0, 4.245, -4.015], [4.015, 5.667, -2.007], [-2.007, 7.089, -2.007], [0.0, 5.667, -2.007], [2.007, 7.089, -2.007], [-2.007, 8.5, 0.0], [2.007, 8.5, 0.0], [0.0, 9.911, 0.0], [0.0, 4.245, 0.0], [4.015, 5.667, 2.007], [-2.007, 7.089, 2.007], [0.0, 5.667, 2.007], [2.007, 7.089, 2.007], [-2.007, 8.5, 4.015], [2.007, 8.5, 4.015], [0.0, 9.911, 4.015], [0.0, 4.245, 4.015], [4.015, 5.667, 6.022], [-2.007, 7.089, 6.022], [0.0, 5.667, 6.022], [2.007, 7.089, 6.022], [-0.001, 4.271, 8.05], [-0.001, 9.938, 8.059], [2.008, 8.544, 7.992], [-2.01, 8.544, 7.993], [-0.002, 5.68, 10.105], [2.001, 7.113, 9.963], [-0.001, 11.313, 10.132], [-2.004, 7.115, 9.965], [-0.011, 4.342, 12.249], [2.0, 8.209, 12.147], [-2.011, 8.212, 12.149], [2.667, 4.945, 12.328], [-2.692, 4.937, 12.33], [-0.006, 7.166, 13.384], [-0.006, 1.643, 13.484], [1.961, 8.821, 14.757], [2.04, 3.154, 14.758], [1.998, 5.921, 14.953], [-2.011, 5.921, 14.95], [-0.007, 10.176, 16.359], [-0.008, 1.7, 16.443], [-0.008, 4.491, 16.351], [-0.008, 7.357, 16.426], [1.997, 5.934, 17.957], [2.003, 8.762, 17.93], [-2.014, 5.934, 17.956], [-2.02, 8.762, 17.93], [-0.008, 7.34, 19.461], [-0.008, 10.17, 19.471], [-0.009, 1.684, 19.509], [-0.009, 4.505, 19.468]]}}, {"contact_face": "(100)", "contact_strains_percent": [3.2, -2.8], "area_angstrom2": 68.3, "formula": "Al24As39Au55Ga18", "electron_barrier_eV": 1.17, "hole_barrier_eV": 0.56, "interface_energy_J_per_m2": 0.62, "k_mesh": [6, 2, 1], "largest_force_eV_per_angstrom": 0.044, "relaxation_settled": true, "thickest_mixed_layer_angstrom": 1.7, "contact_atoms": 55, "contact_atoms_over_3.6_angstrom_from_the_semiconductors": 32, "structure_from_the_learned_potential": {"lattice_angstrom": [[0.0, 5.667, 0.0], [-12.044, 0.0, 0.0], [-2.436, -0.136, 41.556]], "species": ["Au", "Au", "Au", "Au", "Au", "Au", "Au", "Au", "Al", "Al", "Au", "Au", "Au", "Au", "Au", "Au", "Au", "Al", "Al", "Al", "As", "As", "As", "As", "As", "As", "Ga", "Ga", "Ga", "Al", "Al", "Al", "As", "As", "As", "Ga", "As", "Ga", "As", "Ga", "As", "Al", "Al", "Al", "As", "As", "As", "Ga", "As", "Ga", "As", "Ga", "As", "Al", "Al", "Al", "As", "As", "As", "Ga", "As", "Ga", "As", "Ga", "As", "Al", "Al", "Al", "As", "As", "As", "Ga", "As", "Ga", "As", "Ga", "As", "As", "As", "As", "Al", "Al", "Al", "Ga", "Ga", "Ga", "As", "As", "As", "As", "As", "As", "Al", "Al", "Al", "Al", "Au", "Au", "Au", "Au", "Au", "Au", "Au", "Au", "Au", "Au", "Au", "Au", "Au", "Au", "Au", "Au", "Au", "Au", "Au", "Au", "Au", "Au", "Au", "Au", "Au", "Au", "Au", "Au", "Au", "Au", "Au", "Au", "Au", "Au", "Au", "Au", "Au", "Au", "Au", "Au"], "cartesian_positions_angstrom": [[-10.632, 0.403, -16.689], [-10.633, 3.254, -16.692], [-4.491, 3.29, -16.599], [-7.812, 3.369, -16.713], [-7.737, 0.574, -16.689], [-4.506, 0.455, -16.568], [-1.435, 3.186, -16.588], [-1.48, 0.326, -16.54], [-6.251, 4.736, -15.179], [-2.925, 1.767, -14.914], [-6.372, 2.221, -14.662], [-2.8, 4.286, -14.434], [-11.051, 4.638, -14.329], [-10.401, 1.82, -14.277], [-8.242, 5.708, -13.979], [-1.04, 0.808, -13.589], [-4.78, 0.466, -13.454], [-1.898, 2.74, -12.214], [-6.004, 2.693, -12.194], [-10.081, 2.866, -12.083], [-8.014, 4.184, -12.025], [-0.033, 4.331, -12.0], [-4.001, 4.161, -12.003], [-10.008, 1.429, -10.067], [-6.016, 1.392, -10.078], [-2.007, 1.469, -10.056], [-8.02, 5.628, -10.038], [-3.971, 5.679, -10.011], [0.009, 5.739, -9.977], [-6.027, 2.816, -8.058], [-10.032, 2.826, -8.046], [-2.013, 2.844, -8.029], [-12.042, 4.243, -8.023], [-4.02, 4.236, -8.02], [-8.028, 4.233, -8.015], [-8.029, 0.0, -6.022], [-10.037, 1.422, -6.022], [-4.015, 0.0, -6.022], [-6.022, 1.422, -6.022], [0.0, 0.0, -6.022], [-2.007, 1.422, -6.022], [-10.037, 2.833, -4.015], [-6.022, 2.833, -4.015], [-2.007, 2.833, -4.015], [-8.029, 4.245, -4.015], [-4.015, 4.245, -4.015], [0.0, 4.245, -4.015], [-8.029, 0.0, -2.007], [-10.037, 1.422, -2.007], [-4.015, 0.0, -2.007], [-6.022, 1.422, -2.007], [0.0, 0.0, -2.007], [-2.007, 1.422, -2.007], [-10.037, 2.833, 0.0], [-6.022, 2.833, 0.0], [-2.007, 2.833, 0.0], [-8.029, 4.245, 0.0], [-4.015, 4.245, 0.0], [0.0, 4.245, 0.0], [-8.029, 0.0, 2.007], [-10.037, 1.422, 2.007], [-4.015, 0.0, 2.007], [-6.022, 1.422, 2.007], [0.0, 0.0, 2.007], [-2.007, 1.422, 2.007], [-10.037, 2.833, 4.015], [-6.022, 2.833, 4.015], [-2.007, 2.833, 4.015], [-8.029, 4.245, 4.015], [-4.015, 4.245, 4.015], [0.0, 4.245, 4.015], [-8.029, 0.0, 6.022], [-10.037, 1.422, 6.022], [-4.015, 0.0, 6.022], [-6.022, 1.422, 6.022], [0.0, 0.0, 6.022], [-2.007, 1.422, 6.022], [-4.017, 4.221, 7.991], [-8.035, 4.239, 8.026], [-12.045, 4.239, 8.027], [-1.998, 2.825, 8.046], [-6.037, 2.827, 8.043], [-10.041, 2.822, 8.057], [-4.016, 5.693, 9.935], [-8.038, 5.675, 10.025], [-12.041, 5.672, 10.028], [-2.008, 1.423, 10.07], [-6.025, 1.422, 10.064], [-10.04, 1.398, 10.072], [-4.021, 4.234, 11.912], [-8.059, 4.216, 12.008], [-12.03, 4.215, 12.014], [-10.045, 2.739, 12.13], [-1.988, 2.8, 12.142], [-6.058, 2.802, 12.131], [-4.013, 0.367, 13.588], [-11.478, 5.075, 14.32], [-8.608, 5.077, 14.312], [-8.68, 2.162, 14.31], [-11.402, 2.16, 14.316], [-5.933, 1.681, 14.358], [-2.104, 1.685, 14.375], [-5.814, 4.473, 14.572], [-2.222, 4.475, 14.599], [-4.03, 0.322, 16.389], [-10.03, 0.444, 16.522], [-4.029, 3.134, 16.448], [-10.031, 3.316, 16.589], [-7.137, 3.133, 16.618], [-0.883, 3.134, 16.634], [-0.909, 0.334, 16.644], [-7.113, 0.332, 16.629], [-5.498, 1.709, 18.581], [-2.566, 1.71, 18.56], [-11.499, 1.752, 18.693], [-8.547, 1.754, 18.693], [-5.512, 4.543, 18.607], [-2.551, 4.548, 18.586], [-11.514, 4.59, 18.709], [-8.528, 4.59, 18.708], [-4.035, 0.278, 20.697], [-1.065, 0.309, 20.68], [-10.006, 0.339, 20.778], [-6.993, 0.313, 20.731], [-4.035, 3.107, 20.69], [-1.066, 3.134, 20.676], [-10.007, 3.165, 20.777], [-6.995, 3.14, 20.748], [-2.546, 4.52, 22.775], [-11.579, 4.581, 22.731], [-8.485, 4.589, 22.85], [-5.492, 4.541, 22.826], [-2.562, 1.683, 22.802], [-11.615, 1.743, 22.741], [-8.492, 1.75, 22.856], [-5.503, 1.7, 22.815]]}, "structure_relaxed_in_r2scan": {"lattice_angstrom": [[0.0, 5.667, 0.0], [-12.044, 0.0, 0.0], [-2.423, -0.132, 41.41]], "species": ["Au", "Au", "Au", "Au", "Au", "Au", "Au", "Au", "Al", "Al", "Au", "Au", "Au", "Au", "Au", "Au", "Au", "Al", "Al", "Al", "As", "As", "As", "As", "As", "As", "Ga", "Ga", "Ga", "Al", "Al", "Al", "As", "As", "As", "Ga", "As", "Ga", "As", "Ga", "As", "Al", "Al", "Al", "As", "As", "As", "Ga", "As", "Ga", "As", "Ga", "As", "Al", "Al", "Al", "As", "As", "As", "Ga", "As", "Ga", "As", "Ga", "As", "Al", "Al", "Al", "As", "As", "As", "Ga", "As", "Ga", "As", "Ga", "As", "As", "As", "As", "Al", "Al", "Al", "Ga", "Ga", "Ga", "As", "As", "As", "As", "As", "As", "Al", "Al", "Al", "Al", "Au", "Au", "Au", "Au", "Au", "Au", "Au", "Au", "Au", "Au", "Au", "Au", "Au", "Au", "Au", "Au", "Au", "Au", "Au", "Au", "Au", "Au", "Au", "Au", "Au", "Au", "Au", "Au", "Au", "Au", "Au", "Au", "Au", "Au", "Au", "Au", "Au", "Au", "Au", "Au"], "cartesian_positions_angstrom": [[-10.655, 0.395, -16.685], [-10.649, 3.241, -16.672], [-4.484, 3.289, -16.615], [-7.811, 3.345, -16.701], [-7.761, 0.536, -16.677], [-4.505, 0.446, -16.576], [-1.445, 3.201, -16.582], [-1.476, 0.338, -16.536], [-6.264, 4.73, -15.173], [-2.908, 1.761, -14.937], [-6.361, 2.201, -14.678], [-2.8, 4.258, -14.423], [-11.0, 4.652, -14.309], [-10.456, 1.8, -14.24], [-8.227, 5.75, -13.944], [-1.076, 0.761, -13.556], [-4.74, 0.465, -13.451], [-1.891, 2.736, -12.198], [-6.014, 2.712, -12.216], [-10.078, 2.872, -12.084], [-8.017, 4.198, -12.008], [-0.032, 4.323, -11.98], [-4.001, 4.141, -11.978], [-10.016, 1.43, -10.069], [-6.022, 1.405, -10.089], [-2.006, 1.466, -10.045], [-8.024, 5.64, -10.035], [-3.979, 5.685, -10.015], [0.006, 5.734, -9.981], [-6.025, 2.818, -8.059], [-10.029, 2.829, -8.046], [-2.011, 2.854, -8.025], [-12.037, 4.248, -8.024], [-4.022, 4.245, -8.023], [-8.025, 4.24, -8.019], [-8.029, 0.0, -6.022], [-10.037, 1.422, -6.022], [-4.015, 0.0, -6.022], [-6.022, 1.422, -6.022], [0.0, 0.0, -6.022], [-2.007, 1.422, -6.022], [-10.037, 2.833, -4.015], [-6.022, 2.833, -4.015], [-2.007, 2.833, -4.015], [-8.029, 4.245, -4.015], [-4.015, 4.245, -4.015], [0.0, 4.245, -4.015], [-8.029, 0.0, -2.007], [-10.037, 1.422, -2.007], [-4.015, 0.0, -2.007], [-6.022, 1.422, -2.007], [0.0, 0.0, -2.007], [-2.007, 1.422, -2.007], [-10.037, 2.833, 0.0], [-6.022, 2.833, 0.0], [-2.007, 2.833, 0.0], [-8.029, 4.245, 0.0], [-4.015, 4.245, 0.0], [0.0, 4.245, 0.0], [-8.029, 0.0, 2.007], [-10.037, 1.422, 2.007], [-4.015, 0.0, 2.007], [-6.022, 1.422, 2.007], [0.0, 0.0, 2.007], [-2.007, 1.422, 2.007], [-10.037, 2.833, 4.015], [-6.022, 2.833, 4.015], [-2.007, 2.833, 4.015], [-8.029, 4.245, 4.015], [-4.015, 4.245, 4.015], [0.0, 4.245, 4.015], [-8.029, 0.0, 6.022], [-10.037, 1.422, 6.022], [-4.015, 0.0, 6.022], [-6.022, 1.422, 6.022], [0.0, 0.0, 6.022], [-2.007, 1.422, 6.022], [-4.011, 4.229, 7.994], [-8.031, 4.245, 8.035], [-12.038, 4.245, 8.039], [-1.991, 2.828, 8.056], [-6.032, 2.831, 8.052], [-10.035, 2.82, 8.069], [-4.006, 5.721, 9.921], [-8.023, 5.684, 10.034], [-12.042, 5.675, 10.046], [-1.996, 1.446, 10.104], [-6.019, 1.445, 10.093], [-10.033, 1.396, 10.096], [-4.004, 4.272, 11.886], [-8.045, 4.187, 11.986], [-12.006, 4.181, 12.011], [-10.021, 2.724, 12.17], [-2.005, 2.821, 12.202], [-6.008, 2.824, 12.183], [-4.025, 0.376, 13.586], [-11.489, 5.066, 14.302], [-8.611, 5.056, 14.275], [-8.683, 2.145, 14.354], [-11.404, 2.156, 14.348], [-5.924, 1.689, 14.415], [-2.129, 1.697, 14.447], [-5.835, 4.48, 14.562], [-2.238, 4.492, 14.598], [-4.049, 0.314, 16.421], [-10.029, 0.437, 16.507], [-4.038, 3.14, 16.452], [-10.036, 3.32, 16.59], [-7.148, 3.127, 16.628], [-0.88, 3.135, 16.644], [-0.887, 0.319, 16.643], [-7.146, 0.311, 16.627], [-5.5, 1.709, 18.555], [-2.566, 1.709, 18.547], [-11.505, 1.745, 18.678], [-8.563, 1.74, 18.668], [-5.505, 4.544, 18.577], [-2.554, 4.549, 18.538], [-11.514, 4.587, 18.698], [-8.535, 4.578, 18.691], [-4.032, 0.28, 20.627], [-1.064, 0.307, 20.633], [-10.003, 0.339, 20.732], [-6.994, 0.316, 20.664], [-4.035, 3.112, 20.629], [-1.073, 3.132, 20.616], [-10.011, 3.16, 20.726], [-6.989, 3.138, 20.673], [-2.551, 4.519, 22.676], [-11.578, 4.573, 22.656], [-8.471, 4.591, 22.752], [-5.497, 4.543, 22.707], [-2.56, 1.683, 22.715], [-11.611, 1.738, 22.656], [-8.48, 1.755, 22.758], [-5.496, 1.695, 22.709]]}}, {"contact_face": "(111)", "contact_strains_percent": [6.0, -2.8], "area_angstrom2": 91.0, "formula": "Al29As51Au72Ga24", "electron_barrier_eV": 1.07, "hole_barrier_eV": 0.67, "interface_energy_J_per_m2": 0.67, "k_mesh": [6, 2, 1], "largest_force_eV_per_angstrom": 0.048, "relaxation_settled": true, "thickest_mixed_layer_angstrom": 1.8, "contact_atoms": 72, "contact_atoms_over_3.6_angstrom_from_the_semiconductors": 46, "structure_from_the_learned_potential": {"lattice_angstrom": [[0.0, 5.667, 0.0], [-16.059, 0.0, 0.0], [-7.981, 0.79, 40.438]], "species": ["Au", "Au", "Au", "Au", "Au", "Au", "Au", "Au", "Au", "Au", "Au", "Au", "Au", "Au", "Au", "Au", "Au", "Au", "Au", "Au", "Au", "Au", "Au", "Au", "Al", "Al", "Al", "Al", "As", "As", "As", "As", "As", "As", "As", "As", "Ga", "Ga", "Ga", "Ga", "Al", "Al", "Al", "Al", "As", "As", "As", "As", "Ga", "As", "Ga", "As", "Ga", "As", "Ga", "As", "Al", "Al", "Al", "Al", "As", "As", "As", "As", "Ga", "As", "Ga", "As", "Ga", "As", "Ga", "As", "Al", "Al", "Al", "Al", "As", "As", "As", "As", "Ga", "As", "Ga", "As", "Ga", "As", "Ga", "As", "Al", "Al", "Al", "Al", "As", "As", "As", "As", "Ga", "As", "Ga", "As", "Ga", "As", "Ga", "As", "As", "As", "As", "As", "Al", "Al", "Al", "Al", "Ga", "Ga", "As", "Ga", "Ga", "As", "As", "As", "As", "As", "As", "Al", "Au", "Al", "Al", "Al", "Au", "Au", "Al", "Au", "Au", "Au", "Au", "Au", "Au", "Au", "Au", "Au", "Au", "Au", "Au", "Au", "Au", "Au", "Au", "Au", "Au", "Au", "Au", "Au", "Au", "Au", "Au", "Au", "Au", "Au", "Au", "Au", "Au", "Au", "Au", "Au", "Au", "Au", "Au", "Au", "Au", "Au", "Au", "Au", "Au", "Au", "Au", "Au"], "cartesian_positions_angstrom": [[-11.032, 1.881, -16.671], [-0.318, 5.19, -16.692], [-0.348, 2.327, -16.659], [-8.416, 3.486, -16.663], [-5.632, 5.303, -16.672], [-3.01, 3.831, -16.679], [-5.695, 2.468, -16.67], [-13.715, 3.466, -16.609], [-8.335, 0.657, -16.599], [-3.014, 0.984, -16.627], [-13.649, 0.595, -16.546], [-11.031, 4.734, -16.569], [-1.407, 4.011, -14.378], [-6.64, 4.11, -14.379], [-14.751, 2.017, -14.297], [-12.064, 2.843, -14.276], [-9.403, 1.857, -14.256], [-4.008, 2.451, -14.284], [-14.827, 4.938, -14.228], [-9.374, 4.767, -14.249], [-6.606, 1.255, -14.168], [-1.409, 1.179, -14.126], [-3.991, 5.368, -14.193], [-12.094, 5.75, -14.051], [-6.02, 2.717, -12.158], [-2.013, 2.711, -12.139], [-10.074, 2.841, -12.081], [-13.996, 2.836, -12.074], [-16.046, 4.215, -11.999], [-8.027, 4.229, -12.012], [-4.016, 4.17, -11.949], [-12.038, 4.33, -11.93], [-2.013, 1.401, -10.057], [-6.011, 1.412, -10.065], [-10.037, 1.434, -10.052], [-14.044, 1.431, -10.048], [-8.023, 5.708, -10.044], [-16.056, 5.702, -10.036], [-4.018, 5.66, -9.995], [-12.041, 5.722, -9.918], [-2.003, 2.827, -8.043], [-6.027, 2.826, -8.045], [-10.019, 2.834, -8.034], [-14.064, 2.834, -8.032], [-0.003, 4.247, -8.038], [-8.025, 4.251, -8.042], [-4.015, 4.224, -8.009], [-12.042, 4.219, -7.994], [-12.044, 0.0, -6.022], [-14.051, 1.422, -6.022], [-8.029, 0.0, -6.022], [-10.037, 1.422, -6.022], [-4.015, 0.0, -6.022], [-6.022, 1.422, -6.022], [0.0, 0.0, -6.022], [-2.007, 1.422, -6.022], [-14.051, 2.833, -4.015], [-10.037, 2.833, -4.015], [-6.022, 2.833, -4.015], [-2.007, 2.833, -4.015], [-12.044, 4.245, -4.015], [-8.029, 4.245, -4.015], [-4.015, 4.245, -4.015], [0.0, 4.245, -4.015], [-12.044, 0.0, -2.007], [-14.051, 1.422, -2.007], [-8.029, 0.0, -2.007], [-10.037, 1.422, -2.007], [-4.015, 0.0, -2.007], [-6.022, 1.422, -2.007], [0.0, 0.0, -2.007], [-2.007, 1.422, -2.007], [-14.051, 2.833, 0.0], [-10.037, 2.833, 0.0], [-6.022, 2.833, 0.0], [-2.007, 2.833, 0.0], [-12.044, 4.245, 0.0], [-8.029, 4.245, 0.0], [-4.015, 4.245, 0.0], [0.0, 4.245, 0.0], [-12.044, 0.0, 2.007], [-14.051, 1.422, 2.007], [-8.029, 0.0, 2.007], [-10.037, 1.422, 2.007], [-4.015, 0.0, 2.007], [-6.022, 1.422, 2.007], [0.0, 0.0, 2.007], [-2.007, 1.422, 2.007], [-14.051, 2.833, 4.015], [-10.037, 2.833, 4.015], [-6.022, 2.833, 4.015], [-2.007, 2.833, 4.015], [-12.044, 4.245, 4.015], [-8.029, 4.245, 4.015], [-4.015, 4.245, 4.015], [0.0, 4.245, 4.015], [-12.044, 0.0, 6.022], [-14.051, 1.422, 6.022], [-8.029, 0.0, 6.022], [-10.037, 1.422, 6.022], [-4.015, 0.0, 6.022], [-6.022, 1.422, 6.022], [0.0, 0.0, 6.022], [-2.007, 1.422, 6.022], [-12.073, 4.21, 7.997], [-8.016, 4.22, 8.006], [-16.052, 4.259, 8.052], [-4.021, 4.258, 8.052], [-10.05, 2.857, 7.986], [-14.067, 2.809, 8.041], [-2.003, 2.848, 8.053], [-6.012, 2.818, 8.055], [-8.02, 5.681, 9.968], [-12.051, 5.553, 10.038], [-10.068, 1.34, 9.888], [-16.044, 5.715, 10.059], [-4.039, 5.732, 10.038], [-13.996, 1.417, 10.073], [-2.005, 1.451, 10.098], [-6.058, 1.465, 10.128], [-8.274, 4.228, 11.962], [-15.954, 4.255, 12.031], [-4.057, 4.284, 12.034], [-10.123, 2.464, 12.018], [-11.783, 4.374, 12.239], [-13.842, 2.862, 12.102], [-1.994, 2.842, 12.15], [-6.112, 2.852, 12.218], [-9.524, 0.38, 13.5], [-12.107, 1.467, 13.538], [-15.677, 5.597, 14.17], [-4.459, 5.644, 14.187], [-7.014, 1.545, 14.214], [-1.76, 1.525, 14.29], [-7.218, 4.416, 14.36], [-13.248, 4.736, 14.503], [-4.455, 2.735, 14.398], [-14.634, 2.186, 14.446], [-1.874, 4.351, 14.452], [-9.946, 3.084, 14.477], [-15.956, 4.27, 16.483], [-10.825, 4.574, 16.631], [-8.203, 5.892, 16.617], [-5.495, 4.319, 16.661], [-10.822, 1.683, 16.711], [-5.462, 1.446, 16.689], [-2.82, 5.747, 16.729], [-0.102, 1.431, 16.706], [-13.351, 3.098, 16.828], [-8.151, 3.036, 16.693], [-2.77, 2.897, 16.756], [-13.442, 0.317, 16.891], [-14.5, 4.436, 19.115], [-14.443, 1.618, 19.138], [-1.062, 5.72, 19.035], [-3.755, 4.312, 19.07], [-1.033, 2.909, 19.023], [-3.725, 1.479, 19.083], [-6.386, 5.801, 19.056], [-9.044, 4.504, 19.065], [-6.388, 2.964, 19.048], [-9.017, 1.663, 19.065], [-11.668, 5.977, 19.107], [-11.704, 3.15, 19.126], [-15.408, 5.797, 21.453], [-15.418, 2.957, 21.456], [-2.0, 1.406, 21.427], [-4.642, 5.714, 21.471], [-2.023, 4.245, 21.404], [-4.674, 2.875, 21.455], [-7.292, 1.613, 21.445], [-9.989, 5.985, 21.43], [-7.301, 4.443, 21.425], [-9.992, 3.141, 21.43], [-12.69, 1.756, 21.438], [-12.692, 4.59, 21.41]]}, "structure_relaxed_in_r2scan": {"lattice_angstrom": [[0.0, 5.667, 0.0], [-16.059, 0.0, 0.0], [-7.994, 0.716, 40.239]], "species": ["Au", "Au", "Au", "Au", "Au", "Au", "Au", "Au", "Au", "Au", "Au", "Au", "Au", "Au", "Au", "Au", "Au", "Au", "Au", "Au", "Au", "Au", "Au", "Au", "Al", "Al", "Al", "Al", "As", "As", "As", "As", "As", "As", "As", "As", "Ga", "Ga", "Ga", "Ga", "Al", "Al", "Al", "Al", "As", "As", "As", "As", "Ga", "As", "Ga", "As", "Ga", "As", "Ga", "As", "Al", "Al", "Al", "Al", "As", "As", "As", "As", "Ga", "As", "Ga", "As", "Ga", "As", "Ga", "As", "Al", "Al", "Al", "Al", "As", "As", "As", "As", "Ga", "As", "Ga", "As", "Ga", "As", "Ga", "As", "Al", "Al", "Al", "Al", "As", "As", "As", "As", "Ga", "As", "Ga", "As", "Ga", "As", "Ga", "As", "As", "As", "As", "As", "Al", "Al", "Al", "Al", "Ga", "Ga", "As", "Ga", "Ga", "As", "As", "As", "As", "As", "As", "Al", "Au", "Al", "Al", "Al", "Au", "Au", "Al", "Au", "Au", "Au", "Au", "Au", "Au", "Au", "Au", "Au", "Au", "Au", "Au", "Au", "Au", "Au", "Au", "Au", "Au", "Au", "Au", "Au", "Au", "Au", "Au", "Au", "Au", "Au", "Au", "Au", "Au", "Au", "Au", "Au", "Au", "Au", "Au", "Au", "Au", "Au", "Au", "Au", "Au", "Au", "Au", "Au"], "cartesian_positions_angstrom": [[-11.01, 1.979, -16.639], [-0.307, 5.285, -16.601], [-0.332, 2.431, -16.576], [-8.442, 3.504, -16.596], [-5.622, 5.362, -16.659], [-3.024, 3.854, -16.633], [-5.708, 2.522, -16.662], [-13.652, 3.492, -16.48], [-8.341, 0.67, -16.573], [-3.011, 1.008, -16.575], [-13.586, 0.617, -16.472], [-10.986, 4.813, -16.555], [-1.459, 4.076, -14.329], [-6.598, 4.118, -14.389], [-14.799, 1.959, -14.27], [-12.092, 2.545, -14.082], [-9.393, 1.942, -14.278], [-4.054, 2.457, -14.252], [-14.828, 4.874, -14.195], [-9.299, 4.867, -14.192], [-6.622, 1.255, -14.219], [-1.451, 1.224, -14.141], [-3.998, 5.367, -14.143], [-12.085, 5.475, -14.064], [-6.052, 2.72, -12.175], [-1.99, 2.713, -12.127], [-10.079, 2.82, -12.066], [-14.02, 2.808, -12.061], [-16.044, 4.192, -11.958], [-8.048, 4.196, -11.979], [-4.019, 4.136, -11.924], [-12.048, 4.274, -11.872], [-2.012, 1.4, -10.056], [-6.025, 1.408, -10.085], [-10.033, 1.42, -10.047], [-14.054, 1.423, -10.039], [-8.028, 5.686, -10.036], [-16.059, 5.693, -10.029], [-4.022, 5.675, -9.994], [-12.044, 5.731, -9.904], [-2.006, 2.83, -8.045], [-6.027, 2.822, -8.055], [-10.021, 2.832, -8.036], [-14.066, 2.836, -8.033], [-0.006, 4.25, -8.035], [-8.023, 4.249, -8.037], [-4.019, 4.23, -8.017], [-12.042, 4.22, -7.994], [-12.044, 0.0, -6.022], [-14.051, 1.422, -6.022], [-8.029, 0.0, -6.022], [-10.037, 1.422, -6.022], [-4.015, 0.0, -6.022], [-6.022, 1.422, -6.022], [0.0, 0.0, -6.022], [-2.007, 1.422, -6.022], [-14.051, 2.833, -4.015], [-10.037, 2.833, -4.015], [-6.022, 2.833, -4.015], [-2.007, 2.833, -4.015], [-12.044, 4.245, -4.015], [-8.029, 4.245, -4.015], [-4.015, 4.245, -4.015], [0.0, 4.245, -4.015], [-12.044, 0.0, -2.007], [-14.051, 1.422, -2.007], [-8.029, 0.0, -2.007], [-10.037, 1.422, -2.007], [-4.015, 0.0, -2.007], [-6.022, 1.422, -2.007], [0.0, 0.0, -2.007], [-2.007, 1.422, -2.007], [-14.051, 2.833, 0.0], [-10.037, 2.833, 0.0], [-6.022, 2.833, 0.0], [-2.007, 2.833, 0.0], [-12.044, 4.245, 0.0], [-8.029, 4.245, 0.0], [-4.015, 4.245, 0.0], [0.0, 4.245, 0.0], [-12.044, 0.0, 2.007], [-14.051, 1.422, 2.007], [-8.029, 0.0, 2.007], [-10.037, 1.422, 2.007], [-4.015, 0.0, 2.007], [-6.022, 1.422, 2.007], [0.0, 0.0, 2.007], [-2.007, 1.422, 2.007], [-14.051, 2.833, 4.015], [-10.037, 2.833, 4.015], [-6.022, 2.833, 4.015], [-2.007, 2.833, 4.015], [-12.044, 4.245, 4.015], [-8.029, 4.245, 4.015], [-4.015, 4.245, 4.015], [0.0, 4.245, 4.015], [-12.044, 0.0, 6.022], [-14.051, 1.422, 6.022], [-8.029, 0.0, 6.022], [-10.037, 1.422, 6.022], [-4.015, 0.0, 6.022], [-6.022, 1.422, 6.022], [0.0, 0.0, 6.022], [-2.007, 1.422, 6.022], [-12.062, 4.229, 8.011], [-8.02, 4.231, 8.007], [-16.045, 4.262, 8.044], [-4.009, 4.268, 8.055], [-10.052, 2.85, 8.0], [-14.047, 2.811, 8.046], [-1.996, 2.845, 8.066], [-6.011, 2.833, 8.058], [-8.012, 5.698, 9.964], [-12.052, 5.53, 10.092], [-10.07, 1.34, 9.917], [-16.026, 5.73, 10.033], [-4.018, 5.748, 10.039], [-13.98, 1.431, 10.09], [-1.986, 1.471, 10.13], [-6.042, 1.467, 10.121], [-8.205, 4.203, 11.9], [-15.915, 4.275, 11.99], [-4.045, 4.256, 12.007], [-10.051, 2.492, 12.032], [-11.766, 4.379, 12.323], [-13.832, 2.861, 12.131], [-1.944, 2.875, 12.196], [-6.108, 2.837, 12.203], [-9.529, 0.336, 13.579], [-12.066, 1.387, 13.448], [-15.83, 5.616, 14.121], [-4.479, 5.606, 14.144], [-7.059, 1.59, 14.226], [-1.844, 1.52, 14.337], [-7.203, 4.466, 14.308], [-13.416, 4.737, 14.491], [-4.491, 2.703, 14.378], [-14.5, 2.071, 14.511], [-1.944, 4.318, 14.537], [-10.004, 3.105, 14.496], [-15.867, 4.182, 16.391], [-10.786, 4.584, 16.674], [-8.221, 5.911, 16.59], [-5.54, 4.347, 16.614], [-10.777, 1.684, 16.744], [-5.512, 1.463, 16.678], [-2.884, 5.757, 16.75], [-0.102, 1.332, 16.631], [-13.264, 3.093, 16.847], [-8.155, 3.056, 16.657], [-2.872, 2.898, 16.775], [-13.389, 0.302, 16.908], [-14.529, 4.398, 19.033], [-14.493, 1.59, 19.075], [-1.066, 5.697, 18.942], [-3.807, 4.322, 19.03], [-1.038, 2.886, 18.888], [-3.761, 1.489, 19.057], [-6.4, 5.816, 19.02], [-9.002, 4.504, 19.029], [-6.393, 2.982, 18.992], [-8.966, 1.664, 19.038], [-11.639, 5.986, 19.09], [-11.625, 3.164, 19.082], [-15.423, 5.743, 21.335], [-15.453, 2.913, 21.342], [-1.984, 1.394, 21.29], [-4.643, 5.713, 21.38], [-2.029, 4.227, 21.259], [-4.696, 2.881, 21.384], [-7.268, 1.635, 21.391], [-9.96, 5.963, 21.35], [-7.282, 4.461, 21.365], [-9.97, 3.115, 21.361], [-12.685, 1.769, 21.31], [-12.708, 4.59, 21.288]]}}, {"contact_face": "(110)", "contact_strains_percent": [-2.6, -2.8], "area_angstrom2": 68.3, "formula": "Al21As39Au54Ga19", "electron_barrier_eV": 1.12, "hole_barrier_eV": 0.62, "interface_energy_J_per_m2": 0.68, "k_mesh": [4, 4, 1], "largest_force_eV_per_angstrom": 0.045, "relaxation_settled": true, "thickest_mixed_layer_angstrom": 0.0, "contact_atoms": 54, "contact_atoms_over_3.6_angstrom_from_the_semiconductors": 36, "structure_from_the_learned_potential": {"lattice_angstrom": [[4.015, 5.667, 0.0], [-8.029, 5.667, 0.0], [2.734, -1.77, 40.655]], "species": ["Au", "Au", "Au", "Au", "Au", "Au", "Au", "Au", "Au", "Au", "Au", "Au", "Au", "Au", "Au", "Au", "Au", "Au", "Al", "As", "Al", "Al", "As", "As", "As", "As", "As", "Ga", "Ga", "Ga", "Al", "Al", "Al", "As", "As", "As", "Ga", "As", "Ga", "As", "Ga", "As", "Al", "Al", "Al", "As", "As", "As", "Ga", "As", "Ga", "As", "Ga", "As", "Al", "Al", "Al", "As", "As", "As", "Ga", "As", "Ga", "As", "Ga", "As", "Al", "Al", "Al", "As", "As", "As", "Ga", "As", "Ga", "As", "Ga", "As", "As", "As", "As", "Al", "Al", "Al", "Ga", "Ga", "Ga", "As", "As", "As", "As", "As", "As", "Al", "Al", "Al", "Ga", "Au", "Au", "Au", "Au", "Au", "Au", "Au", "Au", "Au", "Au", "Au", "Au", "Au", "Au", "Au", "Au", "Au", "Au", "Au", "Au", "Au", "Au", "Au", "Au", "Au", "Au", "Au", "Au", "Au", "Au", "Au", "Au", "Au", "Au", "Au", "Au"], "cartesian_positions_angstrom": [[-6.835, 7.681, -17.1], [-4.117, 8.576, -17.067], [2.53, 6.721, -17.025], [-1.417, 9.507, -17.016], [-2.769, 4.803, -16.958], [-0.141, 5.798, -16.96], [-3.516, 10.905, -15.644], [-4.813, 6.23, -15.609], [1.845, 4.349, -15.5], [0.591, 8.17, -15.343], [-0.809, 3.45, -15.38], [-2.086, 7.302, -15.397], [-6.765, 7.558, -14.141], [2.566, 6.652, -13.891], [-2.981, 5.068, -13.876], [-4.042, 8.165, -13.623], [-0.221, 5.992, -13.769], [-5.99, 4.652, -13.41], [-1.701, 7.756, -12.587], [-4.322, 10.533, -12.334], [-1.924, 2.694, -12.158], [-6.014, 8.623, -12.024], [-0.044, 4.288, -11.943], [-4.038, 3.966, -11.887], [-2.046, 7.065, -10.165], [-5.968, 7.12, -10.056], [1.982, 7.104, -10.013], [-4.013, 5.609, -10.006], [-4.004, 11.416, -10.011], [-0.027, 5.678, -9.939], [-2.021, 8.466, -8.097], [-6.001, 8.504, -8.028], [-2.008, 2.836, -8.018], [-3.996, 9.918, -8.056], [-4.03, 4.214, -7.997], [0.004, 4.226, -7.984], [-4.015, 5.667, -6.022], [-2.007, 7.089, -6.022], [4.015, 5.667, -6.022], [-6.022, 7.089, -6.022], [0.0, 5.667, -6.022], [-2.007, 1.422, -6.022], [-2.007, 8.5, -4.015], [2.007, 2.833, -4.015], [-2.007, 2.833, -4.015], [-4.015, 4.245, -4.015], [-4.015, 9.911, -4.015], [0.0, 4.245, -4.015], [-4.015, 5.667, -2.007], [-2.007, 7.089, -2.007], [4.015, 5.667, -2.007], [-6.022, 7.089, -2.007], [0.0, 5.667, -2.007], [-2.007, 1.422, -2.007], [-2.007, 8.5, 0.0], [-6.022, 8.5, 0.0], [-2.007, 2.833, 0.0], [-4.015, 4.245, 0.0], [-4.015, 9.911, 0.0], [0.0, 4.245, 0.0], [-4.015, 5.667, 2.007], [-2.007, 7.089, 2.007], [4.015, 5.667, 2.007], [-6.022, 7.089, 2.007], [0.0, 5.667, 2.007], [-2.007, 1.422, 2.007], [-2.007, 8.5, 4.015], [-6.022, 8.5, 4.015], [-2.007, 2.833, 4.015], [-4.015, 4.245, 4.015], [-4.015, 9.911, 4.015], [0.0, 4.245, 4.015], [-4.015, 5.667, 6.022], [-2.007, 7.089, 6.022], [4.015, 5.667, 6.022], [-6.022, 7.089, 6.022], [0.0, 5.667, 6.022], [-2.007, 1.422, 6.022], [0.004, 4.213, 7.963], [-4.008, 4.238, 8.026], [-4.03, 9.905, 8.039], [-2.012, 8.507, 8.044], [-2.009, 2.817, 8.049], [-6.018, 8.468, 8.068], [-0.016, 5.741, 9.845], [-4.015, 5.653, 10.034], [-4.045, 11.297, 10.077], [-2.014, 7.113, 10.069], [-6.022, 7.042, 10.091], [1.996, 7.102, 10.104], [0.048, 4.091, 11.656], [-3.986, 9.775, 12.09], [-4.044, 4.402, 12.135], [-2.078, 2.932, 12.108], [-1.897, 8.426, 12.191], [-6.123, 8.169, 12.321], [0.347, 5.655, 13.438], [-7.086, 6.041, 13.54], [-4.226, 6.021, 14.06], [2.635, 4.166, 14.279], [-1.603, 7.046, 14.232], [-0.046, 2.948, 14.359], [1.318, 7.771, 14.36], [-2.104, 4.523, 15.722], [-4.79, 3.644, 15.771], [-3.453, 8.327, 15.778], [-6.041, 7.288, 15.827], [3.308, 6.322, 15.973], [0.592, 5.353, 15.973], [-1.422, 6.87, 17.326], [-4.061, 5.892, 17.342], [-2.711, 10.587, 17.379], [1.243, 7.825, 17.378], [2.638, 3.957, 17.435], [-0.07, 3.019, 17.456], [0.603, 5.417, 18.942], [-3.39, 8.231, 18.96], [-2.072, 4.491, 18.937], [3.29, 6.337, 18.98], [-6.062, 7.274, 18.956], [-0.728, 9.199, 18.956], [-0.056, 3.046, 20.511], [-4.066, 5.886, 20.512], [1.285, 7.767, 20.486], [2.616, 3.987, 20.521], [-2.731, 10.607, 20.527], [-1.387, 6.82, 20.493], [3.288, 6.351, 22.073], [-0.72, 9.176, 22.033], [0.624, 5.393, 22.079], [-6.097, 7.322, 22.078], [-3.41, 8.257, 22.056], [-2.047, 4.441, 22.052]]}, "structure_relaxed_in_r2scan": {"lattice_angstrom": [[4.015, 5.667, 0.0], [-8.029, 5.667, 0.0], [2.727, -1.754, 40.555]], "species": ["Au", "Au", "Au", "Au", "Au", "Au", "Au", "Au", "Au", "Au", "Au", "Au", "Au", "Au", "Au", "Au", "Au", "Au", "Al", "As", "Al", "Al", "As", "As", "As", "As", "As", "Ga", "Ga", "Ga", "Al", "Al", "Al", "As", "As", "As", "Ga", "As", "Ga", "As", "Ga", "As", "Al", "Al", "Al", "As", "As", "As", "Ga", "As", "Ga", "As", "Ga", "As", "Al", "Al", "Al", "As", "As", "As", "Ga", "As", "Ga", "As", "Ga", "As", "Al", "Al", "Al", "As", "As", "As", "Ga", "As", "Ga", "As", "Ga", "As", "As", "As", "As", "Al", "Al", "Al", "Ga", "Ga", "Ga", "As", "As", "As", "As", "As", "As", "Al", "Al", "Al", "Ga", "Au", "Au", "Au", "Au", "Au", "Au", "Au", "Au", "Au", "Au", "Au", "Au", "Au", "Au", "Au", "Au", "Au", "Au", "Au", "Au", "Au", "Au", "Au", "Au", "Au", "Au", "Au", "Au", "Au", "Au", "Au", "Au", "Au", "Au", "Au", "Au"], "cartesian_positions_angstrom": [[-6.832, 7.673, -17.088], [-4.106, 8.536, -17.038], [2.534, 6.721, -16.998], [-1.398, 9.481, -16.987], [-2.747, 4.765, -16.933], [-0.135, 5.779, -16.931], [-3.518, 10.884, -15.658], [-4.809, 6.166, -15.603], [1.856, 4.343, -15.475], [0.617, 8.171, -15.288], [-0.786, 3.441, -15.341], [-2.05, 7.284, -15.401], [-6.751, 7.532, -14.155], [2.595, 6.66, -13.873], [-2.963, 5.134, -13.827], [-4.016, 8.129, -13.641], [-0.212, 5.98, -13.735], [-6.041, 4.666, -13.377], [-1.69, 7.755, -12.595], [-4.364, 10.538, -12.336], [-1.938, 2.705, -12.143], [-6.025, 8.63, -12.049], [-0.055, 4.283, -11.908], [-4.054, 3.979, -11.898], [-2.048, 7.08, -10.16], [-5.977, 7.127, -10.068], [1.98, 7.102, -10.005], [-4.019, 5.625, -10.02], [-4.004, 11.415, -10.018], [-0.036, 5.686, -9.932], [-2.02, 8.473, -8.094], [-6.002, 8.505, -8.034], [-2.013, 2.844, -8.018], [-3.998, 9.925, -8.058], [-4.032, 4.233, -8.01], [0.005, 4.231, -7.983], [-4.015, 5.667, -6.022], [-2.007, 7.089, -6.022], [4.015, 5.667, -6.022], [-6.022, 7.089, -6.022], [0.0, 5.667, -6.022], [-2.007, 1.422, -6.022], [-2.007, 8.5, -4.015], [2.007, 2.833, -4.015], [-2.007, 2.833, -4.015], [-4.015, 4.245, -4.015], [-4.015, 9.911, -4.015], [0.0, 4.245, -4.015], [-4.015, 5.667, -2.007], [-2.007, 7.089, -2.007], [4.015, 5.667, -2.007], [-6.022, 7.089, -2.007], [0.0, 5.667, -2.007], [-2.007, 1.422, -2.007], [-2.007, 8.5, 0.0], [-6.022, 8.5, 0.0], [-2.007, 2.833, 0.0], [-4.015, 4.245, 0.0], [-4.015, 9.911, 0.0], [0.0, 4.245, 0.0], [-4.015, 5.667, 2.007], [-2.007, 7.089, 2.007], [4.015, 5.667, 2.007], [-6.022, 7.089, 2.007], [0.0, 5.667, 2.007], [-2.007, 1.422, 2.007], [-2.007, 8.5, 4.015], [-6.022, 8.5, 4.015], [-2.007, 2.833, 4.015], [-4.015, 4.245, 4.015], [-4.015, 9.911, 4.015], [0.0, 4.245, 4.015], [-4.015, 5.667, 6.022], [-2.007, 7.089, 6.022], [4.015, 5.667, 6.022], [-6.022, 7.089, 6.022], [0.0, 5.667, 6.022], [-2.007, 1.422, 6.022], [0.004, 4.224, 7.97], [-4.01, 4.243, 8.029], [-4.03, 9.916, 8.044], [-2.015, 8.508, 8.048], [-2.011, 2.82, 8.056], [-6.019, 8.479, 8.061], [-0.012, 5.753, 9.85], [-4.019, 5.657, 10.035], [-4.053, 11.294, 10.09], [-2.021, 7.113, 10.072], [-6.034, 7.044, 10.074], [1.997, 7.117, 10.12], [0.029, 4.104, 11.678], [-3.983, 9.796, 12.112], [-4.072, 4.405, 12.121], [-2.093, 2.943, 12.152], [-1.916, 8.43, 12.195], [-6.122, 8.216, 12.279], [0.396, 5.626, 13.487], [-7.112, 6.121, 13.499], [-4.212, 6.035, 14.037], [2.592, 4.091, 14.31], [-1.573, 7.044, 14.22], [-0.055, 2.952, 14.4], [1.335, 7.748, 14.398], [-2.092, 4.52, 15.738], [-4.781, 3.661, 15.773], [-3.444, 8.312, 15.766], [-6.035, 7.261, 15.849], [3.322, 6.269, 15.984], [0.611, 5.334, 16.03], [-1.4, 6.879, 17.32], [-4.045, 5.884, 17.335], [-2.708, 10.562, 17.375], [1.248, 7.83, 17.392], [2.653, 3.926, 17.46], [-0.067, 2.991, 17.466], [0.592, 5.418, 18.941], [-3.374, 8.214, 18.948], [-2.07, 4.507, 18.922], [3.283, 6.33, 18.959], [-6.049, 7.254, 18.93], [-0.728, 9.199, 18.953], [-0.062, 3.047, 20.476], [-4.064, 5.885, 20.488], [1.286, 7.761, 20.451], [2.625, 3.99, 20.482], [-2.729, 10.617, 20.503], [-1.389, 6.819, 20.481], [3.29, 6.346, 22.006], [-0.715, 9.17, 21.978], [0.629, 5.382, 22.024], [-6.095, 7.335, 22.005], [-3.413, 8.272, 22.02], [-2.047, 4.43, 22.009]]}}], "notes_on_the_results": {"notes": ["in 3 of its 4 cells the two crystals have mixed, so the interface isn't abrupt: the barrier there is that of the mixed layer found, and not of the contact's own crystal and face, and the interface energy includes the heat of that reaction, as far as this thin cell and short search let it go", "the search could add or remove atoms at the chemical potentials given, as if from a reservoir, and the interface energy includes what that gained; had the two crystals been their only source, with pure elements left over or the alloy's proportions shifted, the same cells would give 0.77 J/m², or less if those elements reacted in turn"]}, "run_times": ["structure search with the learned potential PET-MAD, 4 runs (85 to 176 atoms): 403 to 647 s each on 16 vCPUs (AMD EPYC).", "r²SCAN relaxation in our DFT code, 4 runs (85 to 176 atoms): 61 to 816 s each on 16 vCPUs (AMD EPYC, Intel Xeon).", "r²SCAN single point in our DFT code (85 atoms): 230 s on 16 vCPUs (AMD EPYC).", "r²SCAN single point in our DFT code, 2 runs (133 to 136 atoms): 270 to 646 s each on 16 vCPUs (AMD EPYC, Intel Xeon).", "r²SCAN single point in our DFT code (176 atoms): 301 s on 60 vCPUs (AMD EPYC)."]}